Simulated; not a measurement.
{"formula": "LaNiCuZn", "space_group": "R3m", "property": "relaxed structure and formation energy", "method": {"name": "r²SCAN", "program": "dft", "known_error": "On alloys and other crystals with few anions or none in our tests, it missed measured formation enthalpies by 0.05 eV per atom and volumes by 1.5% on average. Its competing phases and elements may have used any of our builds. Put on one zero, their energies agreed within 0.13 meV per atom in nine of ten, but about one magnetic run in fifty ended in another state."}, "notes": ["A learned potential took the relaxation's first steps, and DFT finished it. No distortion of lower symmetry was looked for, except any that an order of spins or orbitals brings, so the crystal may be unstable against one.", "The hull is built from a list of measured and predicted phases of these elements, in the same method. Most of those were relaxed by a learned potential and then loosely by DFT, which in a few left the potential's cell as it was.", "In our tests the cohesive energies of 22 transition metals missed by 0.4 eV per atom on average, and a compound carries its elements' errors in proportion.", "The states at the Fermi level are averaged over about 0.1 eV.", "Our list of phases has no other structure of this formula, so none was compared."], "structure": {"cell": {"a": 4.228, "c": 14.438}, "sites": [["La", "3a", 0, 0, 0], ["Ni", "3a", 0, 0, 0.1958], ["Cu", "3a", 0, 0, 0.8022], ["Zn", "3a", 0, 0, 0.5071]], "relaxed_in": "r²SCAN", "before_relaxation": {"source": "a calculated one from the Alexandria database", "space_group": "R3m", "cell": {"a": 4.28, "c": 14.372}, "sites": [["La", "3a", 0, 0, 0], ["Ni", "3a", 0, 0, 0.1975], ["Cu", "3a", 0, 0, 0.8001], ["Zn", "3a", 0, 0, 0.5069]]}}, "values": {"formation_energy_eV_per_atom": -0.293, "energy_above_hull_meV_per_atom": 19, "cohesive_energy_eV_per_atom": 3.78, "band_gap_eV": 0.0, "states_at_fermi_level_per_eV_per_atom": 0.75, "unenhanced_sommerfeld_coefficient_mJ_per_K2_per_mol_of_atoms": 1.76, "density_g_per_cm3": 7.28, "volume_Å3_per_atom": 18.63, "magnetic_order": "none", "dimensions_of_bonding": 3, "is_polar": true, "nearest_neighbours_Å": {"Ni–Zn": 2.46, "Cu–Zn": 2.5, "La–Ni": 2.83}, "neighbours": {"La": "4 Ni (1 at 2.83 and 3 at 3.15 Å), 4 Cu (1 at 2.86 and 3 at 3.13 Å) and 6 Zn (3 at 3.36 and 3 at 3.50 Å)", "Ni": "3 Zn at 2.46 Å, 3 Cu at 2.59 Å and 4 La (1 at 2.83 and 3 at 3.15 Å)", "Cu": "3 Zn at 2.50 Å, 3 Ni at 2.59 Å and 4 La (1 at 2.86 and 3 at 3.13 Å)", "Zn": "3 Ni at 2.46 Å, 3 Cu at 2.50 Å and 6 La (3 at 3.36 and 3 at 3.50 Å) [distorted icosahedron]"}, "lowest_mixture_of_other_formulas": [{"formula": "LaCu2", "space_group": "P6/mmm", "share_of_atoms": 0.375, "formation_energy_eV_per_atom": -0.195, "structure_is_from": "the Materials Project"}, {"formula": "LaNi3Zn2", "space_group": "P6/mmm", "share_of_atoms": 0.375, "formation_energy_eV_per_atom": -0.365, "structure_is_by_analogy": true}, {"formula": "LaNiZn2", "space_group": "Cmcm", "share_of_atoms": 0.25, "formation_energy_eV_per_atom": -0.406, "structure_is_by_analogy": true}], "energy_above_that_mixture_meV_per_atom": 19}, "notes_on_the_results": {"notes": ["The formation energy is relative to double hcp La, ferromagnetic fcc Ni, fcc Cu and hcp Zn.", "No lower state came from starting with parallel or opposed spins."]}, "run_times": {"relaxation_and_ground_state": ["The learned potential PET-OMat, first guess at the structure, which DFT may not use (4 atoms): 12 s on 4 vCPUs (Intel Xeon).", "r²SCAN single point, 7 runs: from 7 s (4 atoms, 500 k-points, light settings) to 28 s (8 atoms, 392 k-points, spin-polarised, light settings) on 4 vCPUs (AMD EPYC), summing to 93 s.", "r²SCAN single point, 2 runs (8 atoms, spin-polarised, light settings): 10 s (250 k-points) and 16 s (392 k-points) on 16 vCPUs (AMD EPYC).", "r²SCAN relaxation (4 atoms, 675 k-points, 5 steps): 17 s on 4 vCPUs (AMD EPYC).", "r²SCAN relaxation (4 atoms, 3,125 k-points, 5 steps): 16 s on 16 vCPUs (AMD EPYC).", "r²SCAN single point with band energies (4 atoms, 675 k-points, bands at 317 k-points): 20 s on 4 vCPUs (AMD EPYC).", "Together these used 21 vCPU-minutes."]}}